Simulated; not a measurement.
{"formula": "AuGaS2", "space_group": "Cc", "property": "electronic permittivity and Born charges", "method": {"name": "HSE06 perturbation theory, with the ions held, on the structure from r²SCAN", "program": "dft", "known_error": "In our tests of HSE06 on 19 crystals without moments, the electronic permittivity was typically 2% from the measured one, and at worst 35% too low."}, "notes": ["The indices and the reflectance, at normal incidence, hold well below the gap and above the vibrations, and the polarisability is by Clausius and Mossotti's relation. A single permittivity is a mean over directions, and the single index and the reflectance follow from the mean electronic permittivity. The principal indices are listed lowest first, and the birefringence is their spread.", "Tensors have x along a and y in the plane of a and b, and a Born tensor is that of the atom at its site's listed position, with a row for each direction of the field. An element's sites are numbered in the structure's order.", "The structure's stability wasn't tested in HSE06.", "The values leave out spin–orbit coupling.", "The remaining notes are on the crystal's structure and ground state.", "The gap in r²SCAN is typically 20 to 30% too narrow, by our tests.", "With spin–orbit coupling a gap in r²SCAN is usually too narrow, so it needn't be nearer the real one than the gap without."], "caution": "The crystal's structure or ground state is in some doubt; see the notes after the results.", "values": {"electronic_permittivity": 6.38, "refractive_index": 2.53, "principal_refractive_indices": [2.465, 2.477, 2.633], "birefringence": 0.168, "reflectance_below_the_gap": 0.187, "electronic_polarisability_Å3_per_formula_unit": 13.5, "electronic_permittivity_tensor": [[6.78, 0, 0.33], [0, 6.14, 0], [0.33, 0, 6.23]], "born_charges_e": [{"site": "Au", "mean": 0.54, "tensor": [[0.57, -0.16, 0.07], [-0.07, 0.55, -0.23], [0.03, -0.23, 0.48]]}, {"site": "Ga", "mean": 2.86, "tensor": [[3.09, 0, 0], [0.58, 2.72, -0.33], [0.46, 0.54, 2.76]]}, {"site": "S1", "mean": -1.64, "tensor": [[-1.78, -0.36, 0.37], [-0.38, -1.58, 0.52], [0.21, 0.47, -1.57]]}, {"site": "S2", "mean": -1.75, "tensor": [[-1.89, 0.32, -0.45], [0.12, -1.69, 0.43], [-0.7, 0.53, -1.68]]}]}, "structure": {"cell": {"a": 8.648, "b": 8.611, "c": 6.265, "beta": 131.18}, "sites": [["Au", "4a", 0, 0.0125, 0], ["Ga", "4a", 0.0865, 0.3797, 0.4597], ["S", "4a", 0.1691, 0.38, 0.1793], ["S", "4a", 0.2568, 0.1706, 0.7707]], "relaxed_in": "r²SCAN", "starting_structure": "a calculated one from the Alexandria database"}, "ground_state": {"method": "r²SCAN", "program": "dft", "energy_above_hull_meV_per_atom": 34, "magnetic_order": "none"}, "notes_on_the_results": {"notes": ["The remaining notes are on the crystal's structure and ground state.", "Learned potentials relaxed some other structures of this formula and put them higher, and DFT didn't calculate them, so one may still be lower."]}, "run_times": {"this_property": ["HSE06 single point (8 atoms, 3×3×3 k-mesh): 9 s on 16 vCPUs (Intel Xeon).", "HSE06 DFPT permittivity and Born charges with their ground state (8 atoms, 3×3×3 k-mesh, 6×6×6 k-mesh for the field's response in a reduced basis, 8×8×8 k-mesh for the sum of the electric susceptibility, 2×2×2 k-mesh for the exact exchange in that response): 7.1 min on 32 vCPUs (Intel Xeon).", "Together these used 3.8 vCPU-hours."]}}